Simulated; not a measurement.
{"formula": "RbBiCuBr6", "space_group": "P1", "property": "Bader charges", "method": {"name": "r²SCAN+U+rVV10 (U = 3 eV on Cu), with Bader's analysis of the density", "program": "our DFT code", "known_error": "In our tests on over 100 crystals, our DFT code's and VASP's mean charges of an element differed by 0.01 e in the median, and by about 0.3 e at most, in perchlorates, where our DFT code's match a calculation with all the electrons."}, "notes": ["Sites are numbered by element in the order of the structure's list, and are given only where an element's atoms differ by 0.05 e or more.", "A Bader charge is not an oxidation state: in a salt it's usually smaller, and in an alloy it also counts how the atoms share the space.", "Our own script averages the atoms' charges, and gives any maximum of the density on a bond between two like atoms of a non-metal or metalloid to those atoms.", "The values leave out spin–orbit coupling.", "The remaining notes are on the crystal's structure and ground state.", "In our tests on five chlorides and bromides, the gap in r²SCAN with a U was up to 1.5 eV too narrow.", "r²SCAN+U+rVV10 can choose the wrong magnetic order, or give one to a crystal that really has none.", "Where Cu is beyond divalent, the gap and the moments can be false: r²SCAN with a U gave both to LaCuO₃, whose films are paramagnetic metals (Wang et al., arXiv:2504.07369, 2025)."], "caution": "The crystal's structure or ground state is in some doubt; see the notes after the results.", "values": {"mean_charges_e": {"Rb": 0.87, "Bi": 1.53, "Cu": 0.83, "Br": -0.54}, "charges_of_unlike_sites_e": {"Br1": -0.59, "Br2": -0.5, "Br3": -0.59, "Br4": -0.51, "Br5": -0.52, "Br6": -0.52}, "mean_basin_volumes_Å3": {"Rb": 29.6, "Bi": 22.3, "Cu": 12.9, "Br": 39.7}}, "structure": {"cell": {"a": 6.851, "b": 6.868, "c": 7.23, "alpha": 93.6, "beta": 96.95, "gamma": 111.6}, "sites": [["Rb", "1a", 0, 0, 0], ["Bi", "1a", 0.3858, 0.6528, 0.5077], ["Cu", "1a", 0.7604, 0.3291, 0.4524], ["Br", "1a", 0.0189, 0.5796, 0.2376], ["Br", "1a", 0.0709, 0.3114, 0.6505], ["Br", "1a", 0.4286, 0.9599, 0.7884], ["Br", "1a", 0.4631, 0.3506, 0.245], ["Br", "1a", 0.6654, -0.0368, 0.3117], ["Br", "1a", 0.7131, 0.5482, 0.714]], "relaxed_in": "r²SCAN+U+rVV10 (U = 3 eV on Cu)", "starting_structure": "a calculated one from the Alexandria database"}, "ground_state": {"method": "r²SCAN+U+rVV10", "program": "our DFT code", "energy_above_hull_meV_per_atom": 56, "magnetic_order": "antiferromagnetic", "kind_of_order_is_decided_in_this_method": false}, "notes_on_the_results": {"notes": ["The basins leave out 3% of the cell, where the density is under 0.001 electrons per bohr³.", "The remaining notes are on the crystal's structure and ground state.", "The magnetic order is undecided, since the lowest states are too close to rank with confidence.", "The gap depends on the order: in r²SCAN+U+rVV10 and on the same k-points, another state, with a net moment of 1.0 μB per formula unit, has a gap that is 0.10 eV narrower."]}, "run_times": {"this_property": ["Our DFT code, r²SCAN+U+rVV10 single point with Bader charges (18 atoms, 72 k-points, spin-polarised): 96 s on 16 vCPUs (Intel Xeon)."]}}